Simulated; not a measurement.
{"formula": "MgCoNiAl", "space_group": "F-43m", "property": "magnetic ground state among collinear orders", "method": {"name": "r²SCAN", "program": "dft", "known_error": "On metals of V to Ni other than oxides and halides in our tests, it told rightly whether a magnet has a net moment or is an antiferromagnet in 82 of 96, made strong magnets' net moments 14% too large on average, and gave moments to 13 of 22 that have no magnetic order. Its competing phases and elements may have used any of our builds. Put on one zero, their energies agreed within 0.13 meV per atom in nine of ten, but about one magnetic run in fifty ended in another state."}, "notes": ["The moments are spins alone, and a site's is that within a sphere whose radius is about 0.4 of its atom's shortest bond.", "r²SCAN puts the magnetic metals Cr, Fe and Co too low in energy beside many of their compounds, so one that has been made can seem unstable, most of all where that element is among its competing phases.", "Plain r²SCAN's moments in the antiferromagnetic metals that we tested were about right where the measured ones are large, but 1 to 2 μB too high where those are about 2 μB or less. Plain r²SCAN also gives moments, small or large, to many metals that have no magnetic order."], "caution": "Some of these results are doubtful; see the notes after them.", "values": {"magnetic_order": "antiferromagnetic", "kind_of_order_is_decided_in_this_method": true, "net_moment_μB_per_formula_unit": 0.0, "site_moments_μB": {"Co": [1.18, -1.18]}, "list_of_orders": [{"order": "the ground state's order (spins opposed in 2/3 of the Co–Co pairs at 4.14 Å and none at 5.85 Å)", "energy_meV_per_magnetic_atom": -79}, {"order": "spins opposed in 2/3 of the Co–Co pairs at 4.14 Å and 1/3 at 5.85 Å", "energy_meV_per_magnetic_atom": -74}, {"order": "parallel spins", "energy_meV_per_magnetic_atom": 0}, {"order": "spins opposed in half of the Co–Co pairs at 4.14 Å and all at 5.85 Å", "energy_meV_per_magnetic_atom": 41}]}, "structure": {"cell": {"a": 5.854}, "sites": [["Mg", "4a", 0, 0, 0], ["Co", "4c", 0.25, 0.25, 0.25], ["Ni", "4d", 0.75, 0.75, 0.75], ["Al", "4b", 0.5, 0.5, 0.5]], "relaxed_in": "r²SCAN", "starting_structure": "a calculated one from the Open Quantum Materials Database"}, "ground_state": {"method": "r²SCAN", "program": "dft", "energy_above_hull_meV_per_atom": 83}, "notes_on_the_results": {"notes": ["By their coarse meshes of k-points, the list's energies can be several meV off.", "Spins are opposed in 2/3 of the Co–Co pairs at 4.14 Å and in none at 5.85 Å. The spins form alternating (100) layers, 2.9 Å apart.", "This is the lowest state found from five collinear starts. The list's distances and energies, per Co, are from rougher runs with fewer k-points, on the structure relaxed from parallel spins. With the full k-points, and relaxed only where that promised a gain, this state lies 79 meV per Co below parallel spins. Relaxing this order promised next to no gain, so its structure is the one to which the parallel start relaxed. The list leaves out the state without moments, which lies at +79."]}}